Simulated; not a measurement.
{"formula": "Sc2FePtC", "space_group": "P4/mmm", "property": "altermagnetism and spin splitting", "method": {"name": "r²SCAN", "program": "dft", "known_error": "Its classing of a given order agreed with a second analysis for all 137 antiferromagnets in our tests, so it is as sure as the calculated order and structure."}, "notes": ["In the calculated order, spins are opposed in all of the Fe–Fe pairs at 3.64 Å and in none at 4.54 Å. The real crystal's pattern can be another.", "The values leave out spin–orbit coupling.", "The remaining notes are on the crystal's structure and ground state.", "r²SCAN puts the magnetic metals Cr, Fe and Co too low in energy beside many of their compounds, so one that has been made can seem unstable, most of all where that element is among its competing phases.", "r²SCAN can give a metal moments that are too large, or that the real one lacks, and can choose the wrong order."], "values": {"is_altermagnet": false, "largest_spin_moment_within_a_sphere_μB": 1.9}, "structure": {"cell": {"a": 4.542, "c": 3.643}, "sites": [["Sc", "2e", 0, 0.5, 0.5], ["Fe", "1a", 0, 0, 0], ["Pt", "1c", 0.5, 0.5, 0], ["C", "1b", 0, 0, 0.5]], "relaxed_in": "r²SCAN", "starting_structure": "a calculated one from the Alexandria database"}, "ground_state": {"method": "r²SCAN", "program": "dft", "energy_above_hull_meV_per_atom": 55, "magnetic_order": "antiferromagnetic"}, "notes_on_the_results": {"notes": ["It isn't an altermagnet, since a translation takes one spin's atoms to the other's, which makes the two spins' bands the same at every k-point. None of the orders that were searched is one."]}}